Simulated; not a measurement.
{"formula": "Rb2TeBr6", "space_group": "Fm-3m", "property": "the band gap in LAK, TASK, mTASK or HLE17, semilocal stand-ins for a hybrid", "method": {"name": "a meta-GGA made for gaps, starting from the crystal as relaxed in r²SCAN+rVV10", "program": "VASP 6.6.1", "settings": {"functional": "TASK"}, "run_in": "TASK", "in_general": "Each meta-GGA is self-consistent on the ground state's structure and magnetic order, without spin–orbit coupling. Against measured gaps, our mean signed errors for s–p semiconductors and for insulators over 4.5 eV were: TASK +0.1 and −0.5 eV, mTASK +0.4 and +0.5, LAK −0.2 and −2.4, HLE17 −0.3 and −1.7, and r²SCAN −0.6 and −2.5. All were low for oxides with empty d shells, and TASK averaged −0.7 in oxides and fluorides. VASP gives the levels, and our own scripts find the band edges. Any check in GPAW calls Libxc through a wrapper of our own for LAK and HLE17, and makes some of its PAW files afresh."}, "values": {"band_gap_in_TASK_in_eV": 2.56, "excess_of_the_least_direct_gap_over_the_band_gap_in_TASK_in_eV": 0.28}, "structure": {"cell": {"a": 10.701}, "sites": [["Rb", "8c", 0.25, 0.25, 0.25], ["Te", "4a", 0, 0, 0], ["Br", "24e", 0.2528, 0, 0]], "relaxed_in": "r²SCAN+rVV10", "starting_structure": "a calculated one from the Materials Project"}, "notes_on_the_results": {"notes": ["Band gap in TASK, by VASP, on the structure that r²SCAN+rVV10 gave: 2.56 eV, indirect, from W to L. The least direct gap is 2.84 eV, at L.", "Band gap in r²SCAN+rVV10 itself, by our DFT code in the ground state: 2.01 eV, indirect, from W to L."]}, "run_times": {"this_calculation": ["VASP, TASK ground state and band-edge search (9 atoms, 3×3×3 k-mesh): 2.1 min on 16 vCPUs (AMD EPYC)."]}}